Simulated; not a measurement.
{"formula": "Ca2LaMgN", "space_group": "P4/mmm", "property": "optical response and colour of a metal", "method": {"name": "r²SCAN+rVV10", "program": "dft", "known_error": "In our tests on 21 metals, its reflectance near 633 nm missed the measured one by 4 percentage points in the median, but by 19 to 28 in copper, TiN and AuAl₂, and in an earlier test by 38 in VN."}, "notes": ["The spectrum is that of independent particles, without local fields or spin–orbit coupling. The free electrons' damping isn't calculated, but taken as 0.1 eV. The transitions between bands are smeared by 0.1 eV, and their lifetimes, which would smooth peaks and dips, are left out.", "A reflectance is a flat surface's at normal incidence, and the colour is that of its mirror reflection in daylight. They and ε are means over polarisations. The film is free-standing and has that mean ε, and the sunlight is AM1.5G. The sphere is far smaller than the wavelength, and a value for a range is a mean over photon energy. The dip is the lowest clear local minimum from 390 to 750 nm, and its place is only rough.", "These are the figures of the magnetic order that is given, and can change much with that order. The plasma energy and colour can be far off if the moments are false. r²SCAN+rVV10 misplaces the f levels of La, so the transitions from or to them are unreliable.", "The lowest plasmon is taken as the first energy at which ε₁ rises through zero with an ε₂ under 2, or under 5 if that zero is sharp. The strongest peak of energy loss can lie far higher."], "caution": "The crystal's structure or ground state is in some doubt; see the notes after the results.", "values": {"unscreened_plasma_energy_of_free_electrons_eV": 2.25, "least_unscreened_plasma_energy_over_polarisations_eV": 2.05, "polarisation_of_plasmon_and_onset": "across c", "lowest_plasmon_eV": 7.08, "interband_onset_eV": null, "reflectance_percent": {"450 nm": 55, "550 nm": 38, "633 nm": 35, "650 nm": 33}, "permittivity_at_633_nm": {"ε1": 7.3, "ε2": 9.2}, "dip_in_reflectance": {"wavelength_nm": 740, "reflectance_percent": 28}, "interband_ε2": {"0.5 eV": 35, "0.75 eV": 28, "1 eV": 18, "1.25 eV": 9.4, "1.5 eV": 6.5, "2 eV": 9.9, "3 eV": 7.8, "5 eV": 3.1}, "colour_CIELAB": {"L*": 69, "a*": 1, "b*": -15, "C*": 15}, "sunlight_absorbed_by_an_opaque_piece_percent": 55, "daylight_through_a_10_nm_film_percent": 36, "width_of_hyperbolic_range_eV": 0.0, "absorption_of_a_small_sphere_in_water_um2_per_um3": {"400 to 700 nm": 19, "700 to 1350 nm": 12}, "mean_interband_ε2_from_800_to_2500_nm": 18}, "structure": {"cell": {"a": 5.096, "c": 5.008}, "sites": [["Ca", "2e", 0, 0.5, 0.5], ["La", "1a", 0, 0, 0], ["Mg", "1c", 0.5, 0.5, 0], ["N", "1b", 0, 0, 0.5]], "relaxed_in": "r²SCAN+rVV10", "starting_structure": "a calculated one from the Alexandria database"}, "ground_state": {"method": "r²SCAN+rVV10", "program": "dft", "energy_above_hull_meV_per_atom": 71, "magnetic_order": "antiferromagnetic"}, "notes_on_the_results": {"notes": ["The free electrons' plasma energy is 2.25 eV (2.3 across c and 2.0 along c). The plasmon is given for light polarised across c, where the crystal conducts best. That polarisation's ε₁ first rises through zero at 1.48 eV, but with an ε₂ of 8.4 that is too damped to count as a plasmon. The lowest zero that is sharp, or has little loss, is the plasmon at 7.08 eV. By axis, the lowest plasmons are: 7.08 eV (a zero at 1.48 eV is too damped) across c and 6.65 eV (a zero at 0.35 eV is too damped) along c.", "Up to 8 eV, the mean ε₂ of the transitions between bands has a local peak of 16 at 2.5 eV. For light polarised across c, the ε₂ of the transitions between bands is already over 1 at 0.3 eV, the lowest energy that is looked at, so no onset is given. A clear window, in which it stays under 1 just above the plasmon, is looked for only where the plasmon lies under 5 eV.", "At 633 nm, depending on the polarisation, it reflects 37% across c and 30% along c, a contrast of 8 points by the unrounded values.", "Between 0.5 and 5 eV, a small sphere of it in water absorbs with its most prominent peak at 4.96 eV, where its cross-section for each volume is 96 μm² per μm³ and ε is −1.0 + 2.8i for the polarisation that absorbs most. The sphere's plasmon needs ε₁ near −3.5 and a small ε₂.", "From 7.08 eV to 8 eV, the highest that is looked at, ε₁ is negative for one polarisation and positive for another, and that is the widest of several such stretches. But to count as hyperbolic it has to be larger in size than ε₂ in both, and no such range is 0.05 eV wide. Within that stretch it comes nearest at 7.84 eV, where ε is 0.43 + 2.6i across c and −1.6 + 2.0i along c.", "The remaining notes are on the crystal's structure and ground state.", "Only some starts reach its moments, and DFT often gives such a metal moments that the real one lacks, so this one's may not be real."]}, "run_times": {"this_property": ["r²SCAN+rVV10 single point with independent-particle optics (10 atoms, 384 k-points, 192-point k-mesh for the optics, 164 bands, k·p interpolation between the k-points, spin-polarised): 53 s on 16 vCPUs (AMD EPYC)."]}}